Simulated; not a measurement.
{"series": "desorption of a radical, as the reaction changes (crystal: AlAs; face: (001)-c(4×4)β; cover of the other sites: none; other atom's group: nothing; at a surface As atom)", "what_changes": "the reaction", "about": "These values are gathered from the members' own records, and the series may have further members that aren't given here. A pair of members is compared in the methods that have both. The methods disagree on it if two put it in opposite orders, each by more than any stated margin, and it's otherwise too close to tell if one is within that margin. Signs are counted likewise. A percentage is null where the mean size is within the margin. Agreement between methods doesn't show that they're right.", "quantities": [{"quantity": "the desorption energy, in eV", "methods_and_checks": ["Plane-wave PAW DFT on slabs in the DFT code, with no zero-point terms. A learned potential proposed the structures, r²SCAN+rVV10 converged them, and any other method is a single point on those. Too few measurements were found to check this sort of step. Against the measured barrier to methyl's desorption from GaAs(001), whose face and coverage needn't be ours, r²SCAN+rVV10 was 0.37 eV too low (19% of its size). On the same structures the error was 0.26 eV (13%) in HSE06-D3(BJ), 0.36 eV (18%) in rev-vdW-DF2, 0.74 eV (38%) in RPBE. RPBE has no dispersion term, so can put a state that dispersion binds, as it does a large adsorbed molecule, far too high. The methods' agreement is therefore also counted without it."], "members": [{"member": "CH₃* → CH₃(g)", "r²SCAN+rVV10": 1.2, "HSE06-D3(BJ)": 1.29, "rev-vdW-DF2": 1.38, "RPBE": 0.95}, {"member": "Cl* → Cl(g)", "note": "Its own record lists a doubt.", "r²SCAN+rVV10": 1.93, "HSE06-D3(BJ)": 1.92, "rev-vdW-DF2": 1.96, "RPBE": 1.57}, {"member": "C₂H₅* → C₂H₅(g)", "r²SCAN+rVV10": 1.2, "HSE06-D3(BJ)": 1.32, "rev-vdW-DF2": 1.36, "RPBE": 0.72}, {"member": "H* → H(g)", "note": "Its own record lists a doubt.", "r²SCAN+rVV10": 1.77, "HSE06-D3(BJ)": 1.71, "rev-vdW-DF2": 1.74, "RPBE": 1.55}], "agreement": {"margin": 0.03, "all methods but RPBE": {"on_each_member's_sign": {"agree": 4, "disagree": 0}, "on_each_pair's_order": {"agree": 5, "disagree": 0, "too_close_to_tell": 1}}, "all methods": {"on_each_member's_sign": {"agree": 4, "disagree": 0}, "on_each_pair's_order": {"agree": 4, "disagree": 0, "too_close_to_tell": 2}}, "HSE06-D3(BJ) against r²SCAN+rVV10": {"on_each_member's_sign": {"agree": 4, "disagree": 0}, "on_each_pair's_order": {"agree": 5, "disagree": 0, "too_close_to_tell": 1}, "mean_difference": 0.035, "mean_absolute_difference_as_percent_of_the_mean_size": 4.6, "mean_absolute_difference_in_changes_between_members_as_percent_of_their_mean_size": 23.2}, "rev-vdW-DF2 against r²SCAN+rVV10": {"on_each_member's_sign": {"agree": 4, "disagree": 0}, "on_each_pair's_order": {"agree": 5, "disagree": 0, "too_close_to_tell": 1}, "mean_difference": 0.085, "mean_absolute_difference_as_percent_of_the_mean_size": 6.6, "mean_absolute_difference_in_changes_between_members_as_percent_of_their_mean_size": 27.5}, "RPBE against r²SCAN+rVV10": {"on_each_member's_sign": {"agree": 4, "disagree": 0}, "on_each_pair's_order": {"agree": 4, "disagree": 0, "too_close_to_tell": 2}, "mean_difference": -0.327, "mean_absolute_difference_as_percent_of_the_mean_size": 21.5, "mean_absolute_difference_in_changes_between_members_as_percent_of_their_mean_size": 32.2}}}]}